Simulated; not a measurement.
{"formula": "SrPd2In", "space_group": "R-3m", "property": "Bader charges", "method": {"name": "r²SCAN, with Bader's analysis of the density", "program": "our DFT code", "known_error": "In our tests on over 100 crystals, our DFT code's and VASP's mean charges of an element differed by 0.01 e in the median, and by about 0.3 e at most, in perchlorates, where our DFT code's match a calculation with all the electrons."}, "notes": ["A Bader charge is not an oxidation state: in a salt it's usually smaller, and in an alloy it also counts how the atoms share the space.", "Our own script averages the atoms' charges, and gives any maximum of the density on a bond between two like atoms of a non-metal or metalloid to those atoms.", "Electrons between the atoms, as in an electride, count as an atom's unless the density has a maximum there."], "structure": {"cell": {"a": 4.627, "c": 15.512}, "sites": [["Sr", "3a", 0, 0, 0], ["Pd", "6c", 0, 0, 0.1985], ["In", "3b", 0, 0, 0.5]], "relaxed_in": "r²SCAN", "starting_structure": "a calculated one from the Alexandria database"}, "values": {"mean_charges_e": {"Sr": 1.4, "Pd": -0.84, "In": 0.27}, "mean_basin_volumes_Å3": {"Sr": 20.5, "Pd": 25.8, "In": 23.8}}, "ground_state": {"method": "r²SCAN", "program": "our DFT code", "energy_above_hull_meV_per_atom": 15, "magnetic_order": "none"}, "run_times": {"this_property": ["Our DFT code, r²SCAN single point with Bader charges (4 atoms, 2,560 k-points): 26 s on 4 vCPUs (AMD EPYC)."]}}